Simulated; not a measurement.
{"title": "Selective deposition: a molecule's loss from a full layer of Hacac [acetylacetone (enol)] on bare TiN(100), by H₂O [water]", "notation": "A star marks what is bound to the surface. Where an atom or a bond is called the face's, it may be the layer's.", "scope": "Only a few sorts of loss were searched, and “the by-product” is whatever leaves the layer. The co-reactant has to react within the layer. Any that splits elsewhere on the metal and diffuses in is left out. No other isomer of what leaves was searched.", "series": [{"series": "Selective deposition: a molecule's loss from a layer of Hacac [acetylacetone (enol)] on each surface, by H₂O [water]", "what_changes": "the surface"}, {"series": "Selective deposition: a molecule's loss from a layer of each inhibitor on bare TiN(100), by H₂O [water]", "what_changes": "the inhibitor"}, {"series": "Selective deposition: a molecule's loss from a layer of Hacac [acetylacetone (enol)] on bare TiN(100), by each co-reactant", "what_changes": "the co-reactant"}], "method": {"slab": "The slab was cut from the bulk crystal, with 4 atomic layers. The lowest 2 are held at the bulk's places. Its pattern was then repeated in a wider cell. It carries a layer of C₅H₇O₂ from Hacac, held by O–Ti bonds (Hacac → C₅H₇O₂* + ½ H₂), with 6 in the cell, or 3.4 per nm². Learned potentials proposed that packing, and it's full by our own criterion. For each sort of loss up to three molecules were tried, from the half that the potential finds better held (or the nearest pairs, for a disulfide), and the easiest is given. A weaker one may go sooner, and the last ones later. For this record DFT relaxed all but the 80 held atoms of the slab's 244 (Ti₈₀C₃₀H₄₂N₈₀O₁₂), in a periodic cell of 13.36 by 13.36 Å at 90° (1.78 nm²) that is 27.5 Å high.", "dft": "Plane-wave PAW DFT, with a cutoff of 540 eV (around which the plane waves fade out), a 2×2 mesh of k-points shifted from Γ by 0.5 and 0.5 of a step, Gaussian smearing of 0.2 eV and a dipole correction. Each gas is one molecule in a box, at the same cutoff. Structures were converged on r²SCAN+rVV10's own forces, to 0.03 eV/Å unless a doubt says otherwise, by our optimiser, in which a learned potential only chooses the next point. Each energy is then a single point with a search for lower electronic states, magnetic ones included. The values in optB88-vdW, rev-vdW-DF2 and RPBE are such single points on r²SCAN+rVV10's structures, and not those methods' own minima or saddles. RPBE has no dispersion term, so can put a state that dispersion binds, as it does a large adsorbed molecule, far too high.", "search_for_poses": "The bound state is the lowest unreacted one that the searches for reactions met, so only places near the reacting sites were tried.", "search_for_reactions": "The sorts of reaction were chosen by rule, from the molecule's groups and the face's sites. Each was searched with the potential PET-MAD (PET-MAD-S 1.6, learned from r²SCAN without spin), with D3(BJ) added, from many docked starts at a few sites of each kind, by climbing from half-made bonds and by driving them. DFT followed the likeliest paths of the likeliest sorts, going by their tops and by how firmly their products are held. A product is its own path's, and a lower one may lie at another site. No barrier was searched for between the gas, the bound state and a path's own start. A lower path, or another reaction altogether, may exist.", "warnings": "The optimiser's points go through the program's interface for dynamics, which can warn of a trajectory's energy whenever the search jumps to an unrelated structure. A real change of electronic state at a given structure shows against its single point, and is then listed as a doubt.", "states": "All of these are r²SCAN+rVV10's, unless a key names another method. An atom's number is its place in the cell, and a bonded neighbour is any atom within about 1.3 times the sum of the covalent radii, which at a saddle can be a mere contact. Energies count from the surface before the step, with any arriving gas far away. An imaginary wavenumber is from DFT's curvature along a direction that the optimiser's model gave, so its size is a lower limit. Atoms' moments are Hirshfeld's. Where a molecule has no bound empty level, its LUMO is a state of its box. A d band's centre is taken from 10 eV below the Fermi level to 5 eV above. The dipole is the whole cell's, and is positive where its positive end is on top. Positions are those of the molecule and the atoms that hold it, with the vacuum along +z."}, "known_errors": ["This method's transition states missed our check against measurements: r²SCAN+rVV10 put 18 of 19, mostly of small molecules on silicon and metals, lower against the gas than experiments do, and was off by 0.38 eV on average (76% of their mean size, or 3.7 decades in a rate at 250 °C), and rev-vdW-DF2 by 0.30 eV (59%). A second check judged r²SCAN+rVV10's mean errors by pass marks that we fixed beforehand. Its measurements are mostly of small molecules, and its desorptions mostly of weakly bound ones, near 200 K. The 55 free-energy barriers to desorption from metals were 22% off, mostly too high, which passes, but is no better than guessing one value for all (rev-vdW-DF2 was 30% off, mostly too low, and misses). Without Au and Ag r²SCAN+rVV10's error is 32%, which would miss. The 31 on bare oxides and graphite were 18% off, which passes (rev-vdW-DF2 was 29% off, and misses). The 20 prefactors of desorption were 1.5 decades off, mostly too high, which only just passes, but is no better than guessing one value for all. The 16 free-energy barriers to a first reaction on metals were 26% off, mostly too low, which misses (rev-vdW-DF2 was 26% off, mostly too low, and misses). The 14 free-energy barriers to a layer's decomposition on metals were 51% off, mostly too high, which misses, and is no better than guessing one value for all (rev-vdW-DF2 was 50% off, and misses). The worst was four times too high, in a perfect layer that left its fragments no free site, and 3 more layers gave no value. The 10 chances that a precursor reacts at a collision were 4.2 decades off, too high in 8, which misses, and is no better than guessing one value for all (rev-vdW-DF2 was 4.0 decades off, too high in 8, and misses). About half of those references are our estimates from the dose that saturates a face, whereas the calculation is for its best site. The 12 chances that H₂ or CH₄ reacts at a collision with a metal were 1.6 decades off, too high in 12, which passes (rev-vdW-DF2 was 1.0 decades off, too high in 10, and passes). The 43 full layers' densities were 27% off, which misses. On metals the outcome was right for 42 of 43 molecules that react on heating, and 18 of 27 that leave whole, which misses. Another 5 of its slowest cases hadn't ended. No rate was checked for a precursor of Mo, Ru or Hf, on a native oxide, or for any precursor on a layer.", "Outside the rates, energies are electronic ones, extrapolated to no smearing, with no zero-point, thermal or entropy terms and no spin–orbit coupling. They hold for this slab and coverage, and the slab's size wasn't varied for this case.", "The layer is one small, perfect patch, and its neighbours' rearranging adds noise to every energy. A molecule beside a gap, a step or an earlier loss may go much sooner. One that has made further bonds to the face or to its neighbours, which this layer leaves out, may go much later.", "These are calculated steps on ideal slabs, and no forecast of whether or where a film grows, even where the methods agree. A rule that we built on such steps called 22 of 50 published cases of selective deposition rightly (44%), where always saying “no selectivity” gets 25."], "binding": {"value": {"quantity": "adsorption energy, which is negative where it binds. With its sign turned it's the barrier to desorption, if none lies in the way of adsorption", "eV": {"r²SCAN+rVV10": -1.17, "optB88-vdW": -1.06, "rev-vdW-DF2": -1.0, "RPBE": -0.2}, "agreement": "The slab's 3 methods with dispersion agree on the sign, and span 0.17 eV, or 15% of r²SCAN+rVV10's value. RPBE, without dispersion, has the same sign as r²SCAN+rVV10."}, "held_by": "1 bond between its O and the face's Ti and 2 hydrogen bonds between its H and the face's O", "shortest_distances_Å": {"its O to the face's Ti": 2.12, "its H to the face's O": 1.67}, "its_most_stretched_bond": "O–H, by 4%", "states": {"the surface alone": {"bonded_neighbours_Å": {"Ti123": "N103 1.98, N159 2.10, N155 2.10, N156 2.12, N158 2.12", "O237": "C235 1.27, Ti128 2.00"}, "bader_charges_e": {"Ti123": 1.87, "O237": -1.25}, "work_function_eV": 2.56, "d_band_centres_from_the_fermi_level_eV": {"Ti123": 0.57}, "dipole_e_Å": -0.05}, "the free molecule": {"bonded_neighbours_Å": {"O245": "H246 0.96, H247 0.96", "H246": "O245 0.96"}, "bader_charges_e": {"O245": -1.13, "H246": 0.57}, "homo_lumo_gap_eV": {"r²SCAN+rVV10": 7.22}}, "the bound molecule": {"bonded_neighbours_Å": {"Ti123": "N103 2.06, N159 2.10, N156 2.10, N155 2.11, N158 2.16, O245 2.12", "O237": "C235 1.28, Ti128 2.15", "O245": "H247 0.97, H246 1.00, Ti123 2.12", "H246": "O245 1.00"}, "bader_charges_e": {"Ti123": 1.95, "O237": -1.26, "O245": -1.24, "H246": 0.64, "sum over the atoms from the gas": 0.02}, "work_function_eV": 2.53, "dipole_e_Å": -0.03}}, "vibrations": {"method": "r²SCAN+rVV10, harmonic, with imaginary wavenumbers written as negative", "moving_atoms": "H2O3", "zero_point_energy_less_the_reactants_eV": 0.12, "wavenumbers_per_cm": [3585, 3126, 1629, 1019, 965, 916, 792, 483, 440, 380, 375, 304, 275, 234, 192]}, "positions_Å": "N103 -1.33 9.35 10.23; Ti123 -1.32 9.37 12.29; Ti128 -0.01 6.65 12.38; N155 -3.33 10.02 12.30; N156 -0.66 11.37 12.32; N158 -2.01 7.33 12.30; N159 0.66 8.68 12.30; C235 -0.59 6.25 15.61; O237 -0.21 6.81 14.52; O245 -1.34 9.21 14.41; H246 -0.84 8.36 14.54; H247 -2.28 8.99 14.58"}, "reactions": [{"sort": "the group's replacement by the co-reactant", "equation": "C₅H₇O₂* + H₂O → Hacac + OH*", "reacting_bonds": {"where_the_path's_search_began": "at a Ti atom bonded to five N and one O, for the first molecule that was tried", "bonds_to_form": ["H246–O223"], "bonds_to_break": ["O245–H246"], "pairs_that_the_search_drew_together": ["O245–Ti122"], "bonds_free_to_break_or_stay": ["O219–Ti125", "O223–Ti122"]}, "outcome": "No saddle was found. The path rose to a shallow minimum 0.58 eV above its start. So as far as it was followed, the step needs only the rise to the products apart. The rest of the way to the gas wasn't calculated.", "values": [{"quantity": "reaction energy with all the products on the surface, from the reactants apart", "eV": {"r²SCAN+rVV10": -0.4, "optB88-vdW": -0.2, "rev-vdW-DF2": -0.11, "RPBE": 0.71}, "agreement": "The slab's 3 methods with dispersion agree on the sign, and span 0.29 eV, or 72% of r²SCAN+rVV10's value. RPBE, without dispersion, has the opposite sign to r²SCAN+rVV10."}, {"quantity": "reaction energy with the by-product in the gas, from the reactants apart", "eV": {"r²SCAN+rVV10": 0.96, "optB88-vdW": 0.96, "rev-vdW-DF2": 0.7, "RPBE": -1.07}, "agreement": "The slab's 3 methods with dispersion agree on the sign, and span 0.26 eV, or 27% of r²SCAN+rVV10's value. RPBE, without dispersion, has the opposite sign to r²SCAN+rVV10."}, {"quantity": "desorption energy of the by-product, which includes the surface's relaxation afterwards, with no barrier searched for", "eV": {"r²SCAN+rVV10": 1.36, "optB88-vdW": 1.17, "rev-vdW-DF2": 0.82, "RPBE": -1.78}, "agreement": "The slab's 3 methods with dispersion agree on the sign, and span 0.54 eV, or 40% of r²SCAN+rVV10's value. RPBE, without dispersion, has the opposite sign to r²SCAN+rVV10."}], "states": [{"state": "the path's start", "is": "a minimum", "energy_eV": -0.98, "lengths_Å": {"H246–O223": 1.82, "O245–H246": 0.98, "O245–Ti122": 3.46, "O219–Ti125": 2.01, "O223–Ti122": 2.07}, "other_bonds_since_the_reactants": "Ti121–O245 formed"}, {"state": "the path's end", "is": "a minimum", "energy_eV": -0.4, "lengths_Å": {"H246–O223": 0.98, "O245–H246": 2.38, "O245–Ti122": 3.53, "O219–Ti125": 1.92, "O223–Ti122": 2.2}, "bonded_neighbours_Å": {"Ti122": "N102 2.05, N152 2.08, N151 2.12, N143 2.12, N157 2.15, O223 2.20", "Ti125": "O219 1.92, N160 2.11, N148 2.11, N157 2.12, N143 2.14, N105 2.19", "O219": "C218 1.31, Ti125 1.92", "O223": "H246 0.98, C221 1.38, Ti122 2.20", "O245": "H247 0.97, Ti121 1.86", "H246": "O223 0.98"}, "bader_charges_e": {"Ti122": 1.91, "Ti125": 2.02, "O219": -1.25, "O223": -1.21, "O245": -1.19, "H246": 0.64}, "moments_muB": {"cell": 0.87, "Ti122": 0.01, "Ti125": 0.09, "O219": 0.06, "O223": 0.06, "O245": 0.0, "H246": 0.0}, "work_function_eV": 2.61, "dipole_e_Å": -0.12, "other_bonds_since_the_reactants": "Ti121–O245 formed"}, {"state": "the surface after the step", "is": "a minimum", "lengths_Å": {"O245–Ti122": 3.61}, "bonded_neighbours_Å": {"Ti122": "N102 1.99, N152 2.10, N157 2.11, N151 2.11, N143 2.12", "Ti125": "N105 1.97, N148 2.09, N143 2.10, N160 2.11, N157 2.11", "O245": "H247 0.97, Ti121 1.86"}, "bader_charges_e": {"Ti122": 1.85, "Ti125": 1.86, "O245": -1.19}, "work_function_eV": 2.65, "dipole_e_Å": -0.14, "other_bonds_since_the_reactants": "Ti121–O245 formed"}, {"state": "the leaving gas", "is": "a molecule of C₅H₈O₂", "lengths_Å": {"H246–O223": 1.03}, "bonded_neighbours_Å": {"O219": "C218 1.25", "O223": "H246 1.03, C221 1.31", "H246": "O223 1.03"}, "bader_charges_e": {"O219": -1.2, "O223": -1.2, "H246": 0.64}, "homo_lumo_gap_eV": {"r²SCAN+rVV10": 4.08}}], "positions_Å": {"the surface after the step": "N102 2.67 1.33 10.23; N105 4.01 -1.34 10.24; Ti121 0.01 0.00 12.55; Ti122 2.67 1.35 12.22; Ti125 4.02 -1.32 12.21; N143 4.67 0.67 12.40; N148 5.99 -2.00 12.36; N151 0.67 2.02 12.29; N152 3.35 3.33 12.37; N157 2.02 -0.65 12.32; N160 3.37 -3.33 12.32; O245 0.07 0.12 14.40; H247 -0.73 0.38 14.87"}}], "rates": {"about": "Rates are by transition-state theory, from each named method's energies on r²SCAN+rVV10's structures, with a value for each temperature. The spread is the range of the methods' logarithms. rev-vdW-DF2 and optB88-vdW are close kin, so their agreement shows little. Gases are ideal, with their translation, rigid rotation, symmetry number and spin. Calculated vibrations are r²SCAN+rVV10's harmonic ones, of the whole molecule and of the surface's light atoms that it engages. A small imaginary one counts as real, and any under 50 cm⁻¹ is raised to that. Every site is taken to cover 0.2 nm², to match the calculated one, to ignore its neighbours and to trap each molecule that strikes it while it's empty. Desorption follows from that by detailed balance. “At once” marks a constant over kT/h, about 10¹³ s⁻¹, where this theory fails and no spread is given. A reaction's rate is how fast an unreacted site is converted for good, if that were its only reaction. A layer's group that leaves as a molecule counts as lost only once it's in the gas. The rate includes the wait for a molecule, so it can't exceed the collisions, and methods that all reach that limit may still differ on the barrier. Tunnelling, other conformers and a weakly bound molecule's free gliding are left out, so the spread isn't the whole error. These are single steps on an ideal face, and not rates of growth.", "celsius": [150, 250, 350, 450], "gas_pressure_Pa": 10, "log10_collisions_with_a_site_per_second": [4.8, 4.7, 4.7, 4.7], "the_whole_molecule": {"vibrations": "calculated", "entropy_of_adsorption_J_per_mol_K_at_250_C_and_1_bar": -161, "desorption": {"log10_prefactor_per_second_at_250_C": 16.9, "arrhenius_activation_energy_eV_at_250_C": {"r²SCAN+rVV10": 1.07, "rev-vdW-DF2": 0.9, "optB88-vdW": 0.96}, "log10_rate_constant_per_second": {"r²SCAN+rVV10": [4.2, 6.7, 8.3, 9.5], "rev-vdW-DF2": [6.2, 8.3, 9.7, 10.6], "optB88-vdW": [5.5, 7.7, 9.2, 10.2], "spread": [2.0, 1.6, 1.4, 1.1]}}, "log10_share_of_sites_taken_if_it_did_not_react": {"r²SCAN+rVV10": [-0.1, -1.9, -3.6, -4.8], "rev-vdW-DF2": [-1.4, -3.5, -5.0, -6.0], "optB88-vdW": [-0.8, -3.0, -4.5, -5.6], "spread": [1.3, 1.6, 1.4, 1.2]}}, "reactions": [{"equation": "C₅H₇O₂* + H₂O → Hacac + OH*", "note": "Its energy rises all the way to its products, with no transition state.", "vibrations": "calculated", "desorption_of_its_by_product": {"log10_prefactor_per_second_at_250_C": 19.6, "arrhenius_activation_energy_eV_at_250_C": {"r²SCAN+rVV10": 1.26, "rev-vdW-DF2": 0.72, "optB88-vdW": 1.07}, "log10_rate_constant_per_second": {"r²SCAN+rVV10": [4.5, 7.4, 9.4, 10.7], "rev-vdW-DF2": [10.9, 12.6, "at once", "at once"], "optB88-vdW": [6.8, 9.2, 10.9, 12.0], "spread": [6.4, 5.2, null, null]}}, "log10_chance_that_a_colliding_molecule_reacts_before_it_leaves": {"r²SCAN+rVV10": [-8.2, -6.1, -4.7, -3.6], "rev-vdW-DF2": [-5.2, -3.8, -3.3, -3.2], "optB88-vdW": [-8.3, -6.1, -4.7, -3.7], "spread": [3.1, 2.3, 1.4, 0.5]}, "log10_rate_per_site_per_second": {"r²SCAN+rVV10": [-4.1, -1.4, 0.0, 1.0], "rev-vdW-DF2": [-0.4, 1.0, 1.4, 1.5], "optB88-vdW": [-3.6, -1.4, 0.0, 1.0], "spread": [3.7, 2.4, 1.4, 0.5]}}]}, "run_times": ["r²SCAN+rVV10 relaxation, with the learned potential PET-MAD choosing the steps, 5 runs (232 to 247 atoms): 217 to 1,136 s each on 16 vCPUs (AMD EPYC, Intel Xeon).", "r²SCAN+rVV10 single point, with a search for lower electronic states, 8 runs (232 to 247 atoms): 1,125 to 4,957 s each on 16 vCPUs (AMD EPYC, Intel Xeon).", "r²SCAN+rVV10 relaxation of a molecule in the DFT code, with the learned potential PET-MAD choosing the steps, 2 runs (3 to 15 atoms): 14 to 87 s each on 8 vCPUs (AMD EPYC, Intel Xeon).", "r²SCAN+rVV10 single point of a molecule in the DFT code, with a search for lower electronic states, 2 runs (3 to 15 atoms): 15 to 84 s each on 8 vCPUs (AMD EPYC, Intel Xeon).", "search for the step's paths with the learned potential PET-MAD and D3(BJ) (247 atoms): 7,890 s on 32 vCPUs (Intel Xeon).", "r²SCAN+rVV10 search for saddles and their ends in the DFT code, with the learned potential PET-MAD choosing the steps (247 atoms): 7,374 s on 16 vCPUs (Intel Xeon).", "r²SCAN+rVV10 search for saddles and their ends in the DFT code, with the learned potential PET-MAD choosing the steps (247 atoms): 26,386 s on 32 vCPUs (Intel Xeon).", "r²SCAN+rVV10 single point, with a search for lower electronic states, 2 runs (247 atoms): 429 to 455 s each on 32 vCPUs (AMD EPYC).", "anneals by molecular dynamics, and relaxations with a learned potential, and not DFT (232 atoms): 68 s on one shared H100.", "rev-vdW-DF2 single point of a molecule in the DFT code, with a search for lower electronic states, 2 runs (3 to 15 atoms): 9 to 24 s each on 8 vCPUs (AMD EPYC).", "optB88-vdW single point of a molecule in the DFT code, with a search for lower electronic states, 2 runs (3 to 15 atoms): 16 to 25 s each on 8 vCPUs (AMD EPYC).", "RPBE single point of a molecule in the DFT code, with a search for lower electronic states, 2 runs (3 to 15 atoms): 6 to 13 s each on 8 vCPUs (AMD EPYC).", "rev-vdW-DF2 single point, with a search for lower electronic states (244 atoms): 454 s on 16 vCPUs (AMD EPYC).", "optB88-vdW single point, with a search for lower electronic states (244 atoms): 893 s on 16 vCPUs (Intel Xeon).", "RPBE single point, with a search for lower electronic states (244 atoms): 606 s on 16 vCPUs (AMD EPYC).", "rev-vdW-DF2 single points on 3 structures in the DFT code, with a search for lower electronic states (247 atoms): 755 s on 32 vCPUs (AMD EPYC).", "optB88-vdW single points on 3 structures in the DFT code, with a search for lower electronic states (247 atoms): 1,107 s on 32 vCPUs (AMD EPYC).", "RPBE single points on 3 structures in the DFT code, with a search for lower electronic states (247 atoms): 4,030 s on 32 vCPUs (Intel Xeon).", "r²SCAN+rVV10 force constants by finite differences in the DFT code, 6 runs (232 to 247 atoms): 901 to 8,931 s each on 16 vCPUs (AMD EPYC, Intel Xeon).", "r²SCAN+rVV10 force constants by finite differences in the DFT code, 2 runs (3 to 15 atoms): 57 to 1,439 s each on 8 vCPUs (AMD EPYC, Intel Xeon).", "r²SCAN+rVV10 force constants by finite differences in the DFT code, 2 runs (247 atoms): 14,421 to 15,840 s each on 32 vCPUs (Intel Xeon)."]}